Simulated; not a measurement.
{"formula": "FeNi3", "space_group": "Pm-3m", "property": "barrier to an atom's migration", "of": {"atom": "Ni", "mechanism": "interstitial", "path": "the easiest that leads in all three directions"}, "method": {"name": "r²SCAN in a supercell, on paths from nudged elastic bands in the learned potential PET-OMat", "program": "The DFT code, with UPET 0.3.1 and ASE 3.30 for the paths"}, "notes": ["The barrier is the least energy, above the lowest form of one isolated interstitial, at which the hops that were found join into one network in three directions. The energy to make the interstitial, its binding to other defects, and zero-point motion are left out.", "The supercell has 64 atoms and repeats every 9.9 Å, with the crystal's lattice held. The interstitial is neutral, since the crystal is a metal.", "For such a defect a potential can be much farther from DFT than for a simple ion in a salt. PET-OMat takes no spins as input, and learned mostly from parallel ones.", "Fixed settings of the search for hops, unless a run says otherwise: BFGS relaxes the defect's forms to 0.015 eV/Å or for 150 steps, whichever comes first. A band starts with 5 to 9 images between its ends, and has springs of 1 eV/Å² and the improved tangent. FIRE moves it to 0.3 eV/Å or for 25 steps, and then, with its top image climbing and looser limits for the others, to 0.04 eV/Å or for 80 steps. A band that passes a resting place is split there. A top image that hasn't settled is then moved on its own, by BFGS. A hop is given up if its ends relax to other places, if over 0.12 eV/Å is left on its top image, or if an atom jumps over 2.2 Å between images. In a larger cell BFGS relaxes each form and saddle to 0.01 eV/Å or for 110 steps, with a saddle kept from moving along its band. Any band still running 120 minutes into the search is stopped, and so is any relaxation at 180 minutes.", "Fixed settings of DFT's correction of a hop: it takes up to 10 quasi-Newton steps, which start from the potential's force constants and move no atom over 0.2 Å. They end once the next is predicted to change the energy by under 0.02 eV, or 0.06 after the last that is allowed, and that change is added. A saddle whose first forces reach 0.15 eV/Å (rms) is also tested by a step off it.", "The remaining notes are on the crystal's structure and ground state.", "r²SCAN can give a metal moments that are too large, or that the real one lacks, and can choose the wrong order."], "caution": "Some of these results are doubtful; see the notes after them.", "structure": {"cell": {"a": 3.514}, "sites": [["Fe", "1a", 0, 0, 0], ["Ni", "3c", 0, 0.5, 0.5]], "relaxed_in": "r²SCAN", "starting_structure": "a measured one from the Crystallography Open Database"}, "values": {"barrier_in_all_three_directions_eV": 0.31, "hops_calculated_in_DFT": [{"between": "form B and form B", "atoms_move_by_Å": [1.06, 0.99, 0.99], "saddle_above_the_lowest_form_eV": 0.31}], "energy_above_the_lowest_form_eV": {"form A": 0.0, "form B": 0.1}, "neighbours_of_the_atom_that_moves_farthest": {"at_the_limiting_saddle": "6 Ni at 2.04 to 2.30 Å and 2 Fe at 2.51 Å", "nearest_other_atom_there": "Fe at 3.07 Å"}, "by_the_learned_potential_alone": {"barrier_in_all_three_directions_without_size_correction_eV": 0.32, "energies_along_the_limiting_hop_without_size_correction_eV": [0.1, 0.16, 0.28, 0.32, 0.26, 0.15, 0.1], "limiting_hop_bows_by_Å": 0.0}}, "ground_state": {"method": "r²SCAN", "program": "dft", "energy_above_hull_meV_per_atom": 0, "magnetic_order": "ferromagnetic"}, "notes_on_the_results": {"notes": ["The potential's own values and the hops' lengths come from structures that the learned potential PET-OMat relaxed and DFT didn't. The potential was trained on PBE.", "As the potential relaxes it in this supercell, without DFT, the interstitial can rest in several forms. Form A is a pair of Ni atoms 2.00 Å apart, in place of one on a site of Ni. Form B, which is 0.10 eV higher, is a pair of Ni atoms 2.00 Å apart, in place of one on a site of Ni.", "For the lowest interstitial and the other form, DFT's energy is that of a structure which the potential relaxed and DFT didn't, since DFT's forces on it were already small.", "The barrier isn't corrected for the strain between the defect and its periodic copies, which is often worth 0.1 eV. The potential's correction, from a cell of 256 atoms (14.1 Å), wasn't applied, since its energies, on structures that it relaxed and DFT didn't, shift there against each other by up to 1.19 eV, which is more than strain would explain, so the cell's size may matter more than usual.", "The supercell's net moment is 84.4 μB with the interstitial at rest, and 84.3 at the saddle, where the moving Ni has 0.7. Each was started from one pattern of spins, and other states of the spins or orbitals, which weren't searched, could shift the barrier.", "On the potential's interstitial and saddle, r²SCAN found forces of 0.09 eV/Å (rms). Relaxing the saddle in r²SCAN moved atoms by up to 0.11 Å. That took 1 step for the saddle.", "The easiest path, which crosses the crystal in the ab plane, takes 0.27 eV with a size correction, by a calculation that rests partly on structures which only the potential relaxed.", "In the supercell the potential has 0.23 eV for the saddle that limits its own easiest path, and on the same structures, with no atom moved, a second potential, MACE-MPA-0, has 0.28 eV.", "The search follows a limited number of forms and hops, and can miss a lower path. Of 7 candidate hops, 5 were followed to a saddle, and 2 of those proved to be several hops in a row."]}, "run_times": {"this_property": ["The learned potential PET-OMat, relaxations and nudged elastic bands for an interstitial's hops (65 atoms, at least 5 paths, minima and saddles relaxed again with 257 atoms): 2.2 min on 16 vCPUs (Intel Xeon).", "The learned potential PET-OMat, finite-difference Hessian to precondition DFT's steps, 3 runs (65 atoms): 30 to 45 s each on 4 vCPUs, summing to 1.8 min.", "r²SCAN single point, 4 runs (65 atoms, 5×5×5 k-mesh, spin-polarised): 15 to 43 min each on 16 vCPUs, summing to 1.9 h.", "Together these used 30 vCPU-hours."]}}